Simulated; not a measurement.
{"formula": "Ga2CrVO6", "space_group": "R3", "property": "magnetic ground state among collinear orders", "method": {"name": "r²SCAN+U (U = 1 eV on Cr and 1 eV on V)", "program": "dft", "known_error": "On oxides and halides with a U in our tests, it told rightly whether a magnet has a net moment or is an antiferromagnet in 158 of 184, missed measured ordered moments by 0.3 μB on average, and gave an order to 10 of 11 that really have none. Its competing phases and elements may have used one too. Put on one zero, their energies agreed within 0.13 meV per atom in nine of ten, but about one magnetic run in fifty ended in another state."}, "notes": ["The moments are spins alone, and a site's is that within a sphere whose radius is about 0.4 of its atom's shortest bond.", "In our tests on oxides, the gap in r²SCAN with a U missed measured ones by 0.5 eV on average, and was about as often too wide as too narrow."], "caution": "Some of these results are doubtful; see the notes after them.", "structure": {"cell": {"a": 5.021, "c": 13.543}, "sites": [["Ga", "3a", 0, 0, 0], ["Ga", "3a", 0, 0, 0.4977], ["Cr", "3a", 0, 0, 0.7038], ["V", "3a", 0, 0, 0.2074], ["O", "9b", 0.0012, 0.3055, 0.1064], ["O", "9b", 0.0053, 0.7001, 0.6073]], "relaxed_in": "r²SCAN+U (U = 1 eV on Cr and 1 eV on V)", "starting_structure": "a calculated one from the Alexandria database"}, "values": {"magnetic_order": "ferromagnetic", "kind_of_order_is_decided_in_this_method": true, "net_moment_μB_per_formula_unit": 5.0, "magnetisation_T": 0.59, "site_moments_μB": {"Cr": 2.48, "V": 1.55}, "list_of_orders": [{"order": "parallel spins", "energy_meV_per_magnetic_atom": 0}, {"order": "spins opposed in 1/6 of the Cr–V pairs at 3.64 Å and 1/6 at 3.70 Å", "energy_meV_per_magnetic_atom": 3.1}, {"order": "spins opposed in all of the Cr–V pairs at 3.64 Å and none at 3.70 Å", "energy_meV_per_magnetic_atom": 4.6}, {"order": "spins opposed in 1/3 of the Cr–V pairs at 3.64 Å and 1/3 at 3.70 Å", "energy_meV_per_magnetic_atom": 6.5}, {"order": "Cr opposed to V (spins opposed in all of the Cr–V pairs at 3.64 Å and all at 3.70 Å)", "energy_meV_per_magnetic_atom": 22}]}, "ground_state": {"method": "r²SCAN+U", "program": "dft", "energy_above_hull_meV_per_atom": 33}, "notes_on_the_results": {"notes": ["By their coarse meshes of k-points, the list's energies can be several meV off.", "This is the lowest state found from ten collinear starts. The list's distances and energies, per Cr or V atom, are from rougher runs with fewer k-points, on the structure relaxed from parallel spins. With the full k-points, and relaxed only where that promised a gain, the best other state of short period lies 4.6 meV per Cr or V atom higher. An order that turns over less often, as with two layers up and two down, lies closer to parallel spins, at +2.9 meV per Cr or V atom with the full k-points, but isn't counted as the best other state. The list leaves out further states, from +7.7 up.", "The electrons with a U may settle in several states, and this is the lowest that a search found in this cell."]}}